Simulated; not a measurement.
{"formula": "K2UPu2Se6", "space_group": "C2/m", "property": "band gap", "method": {"name": "HSE06, without phonons or spin–orbit coupling", "program": "dft", "known_error": "We have no test on such magnets, and in our tests on four magnetic dioxides of actinides HSE06 missed the measured gap by 0.3 eV on average."}, "notes": ["The least direct gap is taken within one spin.", "HSE06 with spin–orbit coupling isn't set up here for magnets.", "Spin–orbit coupling, which is left out, splits a partly filled f shell, and may change this gap markedly.", "Coordinates of k are in the reciprocal axes of the conventional cell.", "The remaining notes are on the crystal's structure and ground state.", "A partly filled 5f shell has several states in r²SCAN, and a calculation can end in one that is up to 0.1 eV per atom above the lowest, with another gap and another ranking of the magnetic orders.", "The ground state's moments on uranium and plutonium are the spins alone, without the orbital moments that spin–orbit coupling brings. The real moments on uranium and plutonium, and their order, may be quite different, or they may vanish.", "r²SCAN puts the filled 5f levels of uranium and plutonium too high and the empty ones too low, so the real gap may be much wider than r²SCAN's.", "The ground state's two gaps alone don't show whether spin–orbit coupling has inverted the bands.", "r²SCAN+rVV10 can choose the wrong magnetic order, or give one to a crystal that really has none."], "caution": "The crystal's structure or ground state is in some doubt; see the notes after the results.", "structure": {"cell": {"a": 7.361, "b": 12.685, "c": 7.985, "beta": 108.02}, "sites": [["K", "4g", 0, 0.1688, 0], ["U", "2c", 0, 0, 0.5], ["Pu", "4h", 0, 0.333, 0.5], ["Se", "4i", 0.2543, 0, 0.2966], ["Se", "8j", 0.2317, 0.1643, 0.7052]], "relaxed_in": "r²SCAN+rVV10", "starting_structure": "a calculated one from the Alexandria database"}, "values": {"band_gap_eV": 1.84, "gap_type": "indirect", "valence_top_at": "Γ", "conduction_bottom_at": "zone-boundary point k = (0, 0, 0.5)", "least_direct_gap_eV": 1.88, "least_direct_gap_at": "Γ", "band_gap_with_spin_orbit_eV": null}, "ground_state": {"method": "r²SCAN+rVV10", "program": "dft", "energy_above_hull_meV_per_atom": 18, "band_gap_eV": 0.34, "band_gap_with_spin_orbit_eV": 0.31, "magnetic_order": "ferromagnetic", "kind_of_order_is_decided_in_this_method": false}, "notes_on_the_results": {"notes": ["Both edges belong to the majority spin.", "The remaining notes are on the crystal's structure and ground state.", "The magnetic order is undecided, since the states that were compared may fill their orbitals differently.", "An earlier run with moments ended about 17 meV per atom below the ground state that is given, in a state of the electrons that the final runs didn't find again. So the crystal's energy is probably too high by about that, and the differences between its magnetic orders are in doubt."]}, "run_times": {"this_property": ["HSE06 single point with band energies, 2 runs (11 atoms, 3×3×3 k-mesh, bands at 8 k-points, spin-polarised): 7.2 to 27 min each on 16 vCPUs.", "PBEsol+U single point, with its SCF unconverged (11 atoms, 8 k-points, spin-polarised): 65 s on 4 vCPUs (Intel Xeon).", "PBEsol+U single point, 2 runs (11 atoms, 8 k-points, spin-polarised): 8 s to 4.3 min each on 4 vCPUs.", "PBEsol+U search for the lowest filling of the orbitals (11 atoms, 8 k-points, spin-polarised, light settings): 3.9 min on 4 vCPUs (Intel Xeon).", "Together these used 9.7 vCPU-hours."]}}